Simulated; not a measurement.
{"formula": "Sr5AuP", "space_group": "P2_1/m", "property": "orbital make-up of the electronic states", "method": {"name": "r²SCAN, with Löwdin's projections of the states", "program": "our DFT code", "known_error": "In our tests on 61 crystals, our DFT code and VASP agreed within 0.05 eV on a centre and 1 point on a share nine times in ten, but another choice of orbitals often changes a share by 10 to 60% of itself, and typically moves a centre by 0.1 eV, or by 0.3 for an early metal's d and 0.7 for a metal's p."}, "notes": ["Our DFT code projects the states on free atoms' orbitals, made orthogonal by Löwdin's method, and our own script averages over energy, so counts and shares are approximate.", "A shell's centre is the mean energy of the middle 80% of its filled states, over all its element's atoms, and its marks are the means around their 10% and 90% points. Its count includes its share of the bonds, so a formally empty shell has one too.", "Energies are from the Fermi level, and states are counted down to −12 eV, or −17 for P 3p. A shell may have gaps between its marks, so its centre is a mean and needn't be a level. Weight in a distant band can pull a mark far out, and the centre too.", "Densities of states are of both spins, and are converged to about 5%, except beside narrow peaks and in dips. Those at the Fermi level are averaged over about 0.1 eV, so beside a steep edge they take in its tail.", "The rest of the states lies in shells that aren't named, such as most elements' outer s, or in no orbital, as between the atoms. Most metals' empty p shells aren't projected on, so their neighbours' counts and shares take in part of that weight.", "The empty d shell of Sr is projected on for the shares, and not for the counts.", "The d shell of Sr is wide enough to take in part of the neighbours' states, so its weight at the Fermi level can be too high.", "These states are calculated without spin–orbit coupling, which would split Au 5d.", "The remaining notes are on the crystal's structure and ground state.", "r²SCAN can give a metal moments that are too large, or that the real one lacks, and can choose the wrong order."], "caution": "The crystal's structure or ground state is in some doubt; see the notes after the results.", "values": {"filled_shells": {"Au 5d": {"electrons_per_atom": 9.9, "centre_eV": -4.63, "lower_mark_eV": -4.8, "upper_mark_eV": -4.5}, "P 3p": {"electrons_per_atom": 5.0, "centre_eV": -2.08, "lower_mark_eV": -2.7, "upper_mark_eV": -1.1}}, "states_at_the_fermi_level_per_eV_per_atom": 0.44, "mean_states_per_eV_per_atom_in_ranges_from_the_fermi_level": {"−1.5 to 0 eV": 0.52, "−0.3 to 0 eV": 0.58, "0 to 0.3 eV": 0.48, "0 to 1.5 eV": 0.91}, "shares_at_the_fermi_level_percent": {"Sr 4d": 68, "P 3p": 3, "Au 5d": 1, "the rest": 29}, "states_at_the_fermi_level_per_eV_per_atom_of_its_element": {"Sr 4d": 0.42, "Au 5d": 0.017, "P 3p": 0.078}}, "structure": {"cell": {"a": 8.041, "b": 4.32, "c": 17.075, "beta": 90.91}, "sites": [["Sr", "2e", 0.0625, 0.25, 0.2091], ["Sr", "2e", 0.1314, 0.25, 0.5921], ["Sr", "2e", 0.4008, 0.25, 0.8019], ["Sr", "2e", 0.6244, 0.25, 0.5915], ["Sr", "2e", 0.7858, 0.25, 0.0009], ["Au", "2e", 0.6268, 0.25, 0.3399], ["P", "2e", 0.0835, 0.25, 0.8914]], "relaxed_in": "r²SCAN", "starting_structure": "a calculated one from the Alexandria database"}, "ground_state": {"method": "r²SCAN", "program": "our DFT code", "energy_above_hull_meV_per_atom": 42, "magnetic_order": "ferromagnetic", "kind_of_order_is_decided_in_this_method": false}, "notes_on_the_results": {"notes": ["Within 1.5 eV of the Fermi level the density of states, per eV and atom and averaged over about 0.1 eV, is highest (1.31) at +1.30 eV. Within 1.5 eV of the Fermi level it is lowest (0.36) at −0.75 eV.", "The remaining notes are on the crystal's structure and ground state.", "The magnetic order is undecided, since no order with opposed spins was tried."]}, "run_times": {"this_property": ["Our DFT code, r²SCAN single point with density of states, 2 runs (14 atoms, 120 k-points, 480-point k-mesh for the density of states, spin-polarised): 7.9 to 9.5 min each on 16 vCPUs (AMD EPYC).", "Our DFT code, r²SCAN single point with density of states, 2 runs (14 atoms, 364 k-points, 480-point k-mesh for the density of states, spin-polarised): 16 to 17 min each on 32 vCPUs (AMD EPYC).", "Our DFT code, r²SCAN single point with density of states, with its SCF unconverged, 2 runs (14 atoms, 364 k-points, 480-point k-mesh for the density of states, spin-polarised): 10 to 11 min each on 16 vCPUs (AMD EPYC).", "Together these used 28 vCPU-hours.", "Of these, the runs added for the analysis of the shells (methods run: r²SCAN) used 14 vCPU-hours.", "Of these, the runs added for the analysis of the Fermi level (methods run: r²SCAN) used 14 vCPU-hours.", "A calculation may also rest on runs that weren't added for it."]}}